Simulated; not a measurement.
{"formula": "Ti", "space_group": "P6_3/mmc", "property": "the elastic constants, and the bulk, shear and Young's moduli", "method": {"name": "small strains, starting from the crystal as relaxed in r²SCAN", "program": "VASP 6.6.1", "run_in": "r²SCAN", "as_run": ["VASP strained the relaxed crystal, in r²SCAN."], "in_general": "The cell is strained slightly along each independent direction, its atoms are relaxed, and the elastic constants are read from the stresses, in the ground state's own method and magnetic order. The moduli are Hill's means for a dense polycrystal at 0 K. They say how a perfect crystal gives at first, and nothing of when it yields or breaks. Our DFT code, VASP or ABINIT gives the forces and stresses, and our own scripts fit the constants to them. Outside our DFT code they also relax the atoms, and they correct VASP's stress for its cutoff."}, "notes": ["VASP strained the relaxed crystal, in r²SCAN."], "values": {"bulk_modulus_in_GPa": 117, "shear_modulus_in_GPa": 54, "Young's_modulus_in_GPa": 140}, "structure": {"cell": {"a": 2.936, "c": 4.637}, "sites": [["Ti", "2c", "1/3", "2/3", 0.25]], "relaxed_in": "r²SCAN", "starting_structure": "a measured one from the Crystallography Open Database"}, "notes_on_the_results": {"notes": ["Elastic constants in GPa (atoms relaxed under strains of about 2%, x along a and y in the plane of a and b): C₁₁ = 190, C₁₂ = 86.7, C₁₃ = 76.0, C₃₃ = 198, C₄₄ = 52.1.", "A polycrystal, by Hill's mean: bulk modulus 117 GPa, shear modulus 53.6 GPa, Young's modulus 140 GPa, Poisson's ratio 0.30."]}, "run_times": {"this_calculation": ["The learned potential PET-OMat, finite-difference Hessian to precondition DFT's relaxation, 4 runs (2 atoms): 1 to 8 s each on 4 vCPUs (Intel Xeon), summing to 18 s.", "VASP, r²SCAN relaxation in a fixed cell for the elastic constants, 2 runs (2 atoms, 14,112 k-points, 1 step): 41 to 77 s each on 16 vCPUs (AMD EPYC).", "VASP, r²SCAN relaxation in a fixed cell for the elastic constants, 2 runs (2 atoms, 14,112 k-points): 7.3 min (3 steps) and 21 min (5 steps) on 32 vCPUs (AMD EPYC).", "Together these used 16 vCPU-hours."]}}